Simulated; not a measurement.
{"formula": "AgHgSI", "space_group": "Pmma", "property": "Bader charges", "method": {"name": "r²SCAN+rVV10, with Bader's analysis of the density", "program": "our DFT code", "known_error": "In our tests on over 100 crystals, our DFT code's and VASP's mean charges of an element differed by 0.01 e in the median, and by about 0.3 e at most, in perchlorates, where our DFT code's match a calculation with all the electrons."}, "notes": ["Sites are numbered by element in the order of the structure's list, and are given only where an element's atoms differ by 0.05 e or more.", "A Bader charge is not an oxidation state: in a salt it's usually smaller, and in an alloy it also counts how the atoms share the space.", "Our own script averages the atoms' charges, and gives any maximum of the density on a bond between two like atoms of a non-metal or metalloid to those atoms.", "The values leave out spin–orbit coupling.", "The remaining notes are on the crystal's structure and ground state.", "r²SCAN+rVV10 puts Cu's and Ag's filled d levels too high, so such a compound's gap is typically 0.6 to 1.1 eV too narrow, and can close."], "values": {"mean_charges_e": {"Ag": 0.41, "Hg": 0.55, "S": -0.52, "I": -0.43}, "charges_of_unlike_sites_e": {"I1": -0.47, "I2": -0.39}, "mean_basin_volumes_Å3": {"Ag": 23.0, "Hg": 24.1, "S": 25.0, "I": 42.1}}, "structure": {"cell": {"a": 9.77, "b": 4.659, "c": 10.083}, "sites": [["Ag", "4i", 0.0841, 0, 0.2859], ["Hg", "2b", 0, 0.5, 0], ["Hg", "2f", 0.25, 0.5, 0.7357], ["S", "4j", 0.006, 0.5, 0.7617], ["I", "2e", 0.25, 0, 0.0219], ["I", "2e", 0.25, 0, 0.5149]], "relaxed_in": "r²SCAN+rVV10", "starting_structure": "a measured one from the Crystallography Open Database"}, "ground_state": {"method": "r²SCAN+rVV10", "program": "our DFT code", "energy_above_hull_meV_per_atom": 0, "magnetic_order": "none"}, "run_times": {"this_property": ["Our DFT code, r²SCAN+rVV10 single point with Bader charges (16 atoms, 84 k-points): 21 s on 16 vCPUs (AMD EPYC)."]}}